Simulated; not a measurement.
{"material": "Re(0001) on Mo₂N(100) (anti-anatase structure)", "family": "metal films on conducting carbides and nitrides", "design": {"metal": "Re(0001)", "substrate": "Mo2N(100)"}, "interface": "Re(0001) on Mo₂N(100) (anti-anatase structure)", "metal_structure": "hcp", "model": "A clean film on a clean face, at 0 K. It is strained to a common cell with at least six of its atoms to a layer, and never to a smaller one or a multiple of that, even where the two lattices match, so it usually meets the face at many different sites. The work of adhesion is the work to part them, or twice the metal's surface energy if that is less. The contact angle follows from it by the Young–Dupré equation.", "method": "r²SCAN+rVV10 with PAW at 450 eV, in the DFT code. The learned potential PET-MAD searched for the face's reconstruction and the film's placing, and DFT relaxed the lowest that it found, with the ceramic's lower half held and the film's outer layers rigid. There is no dipole correction. Each material's crystal and surface energy, and an insulator's band edges, were calculated once beforehand, and aren't among this design's timed runs.", "check_against_measurements": {"summary": "The work of adhesion was compared with published wetting, mostly read at second hand (Samsonov 1980, Xiao 1996, Nicholas 1998, Frage 2002, and others). Nearly all is of liquid drops, whose works were divided by 0.78, the median ratio of the liquids' measured tensions to the calculated surface energies. Only six pairs on these crystals were scored, too few for a verdict. Changes between Ag, Cu, Co and Ni on TiN were 0.89 J/m² off, against 1.68 for predicting none. The one change of substrate was 2.7 J/m² off, against a single doubtful angle for Co on ZrN, so the least change is supported only for a change of metal. On TiN and TiC, Ag, Cu, Co and Sn came out 0.5 to 1.2 J/m² too high. Pairs that reacted in the laboratory or were disputed were left out, though some are allowed here, such as Co on TiC. The angle was not scored, and the height is unchecked. Those six are all on the rock salt structure. Two that were found later, Cu on Mo₂C and Ag on Ti₂SnC, were missed by 0.1 and 0.2 J/m². The second was calculated to wet fully, so its value is just twice silver's surface energy. The other structures are unchecked, as are films of Sb, Bi and compounds.", "properties": {"work of adhesion": {"bar": "missed, with an error in a change of 1.30 J/m² where at most 0.45 was allowed, on 4 independent changes where 8 were needed", "least_change_taken_as_resolved": "1.5 J/m²"}}}, "work_of_adhesion_J_per_m2": 4.29, "work_to_part_J_per_m2": 4.29, "work_to_part_before_sides_relax_J_per_m2": 5.5, "work_to_part_by_PET_MAD_J_per_m2": 3.73, "given_back_as_sides_relax_J_per_m2": {"film": 0.37, "ceramic": 0.84}, "contact_angle_degrees": 70, "metal_surface_energy_J_per_m2": 3.21, "ceramic_surface_energy_mean_of_both_faces_J_per_m2": 2.39, "first_layer_above_highest_ceramic_atom_angstrom": 2.15, "first_layer_to_nearest_ceramic_atom": {"Re–Mo": {"least_angstrom": 2.53, "mean_angstrom": 2.69, "film_atoms": 20, "film_atoms_near_the_least": 18, "near_means_within_angstrom": 0.35}, "Re–N": {"least_angstrom": 2.1, "mean_angstrom": 3.11, "film_atoms": 20, "film_atoms_near_the_least": 2, "near_means_within_angstrom": 0.35}}, "in_the_top_angstrom_of_a_cell_of_the_bare_face": "2 N and 4 Mo", "area_angstrom2": 134.3, "film_principal_strains": [0.0616, -0.036], "angle_as_laid_between_film_shortest_in_plane_bond_and_face_shortest_repeat_degrees": 17.2, "k_mesh": [2, 2, 1], "crystals": ["Mo₂N is indexed in I41/amd, with a = 4.248 Å, c = 7.903 Å, as DFT relaxed it. It started from the Crystallography Open Database's entry 1541975, which PET-MAD relaxed first."], "structure_relaxed_by_PET_MAD": {"cell_angstrom": [[8.495, 7.903, 0.0], [-8.495, 7.903, 0.0], [0.0, 0.0, 26.548]], "elements": ["Mo", "Mo", "Mo", "Mo", "Mo", "Mo", "Mo", "Mo", "Mo", "Mo", "Mo", "Mo", "Mo", "Mo", "Mo", "Mo", "N", "N", "N", "N", "N", "N", "N", "N", "Mo", "Mo", "Mo", "Mo", "Mo", "Mo", "Mo", "Mo", "Mo", "Mo", "Mo", "Mo", "Mo", "Mo", "Mo", "Mo", "N", "N", "N", "N", "N", "N", "N", "N", "Mo", "Mo", "Mo", "Mo", "Mo", "Mo", "Mo", "Mo", "Mo", "Mo", "Mo", "Mo", "Mo", "Mo", "Mo", "Mo", "N", "N", "N", "N", "N", "N", "N", "N", "Mo", "Mo", "Mo", "Mo", "Mo", "Mo", "Mo", "Mo", "Mo", "Mo", "Mo", "Mo", "Mo", "Mo", "Mo", "Mo", "N", "N", "N", "N", "N", "N", "N", "N", "Re", "Re", "Re", "Re", "Re", "Re", "Re", "Re", "Re", "Re", "Re", "Re", "Re", "Re", "Re", "Re", "Re", "Re", "Re", "Re", "Re", "Re", "Re", "Re", "Re", "Re", "Re", "Re", "Re", "Re", "Re", "Re", "Re", "Re", "Re", "Re", "Re", "Re", "Re", "Re", "Re", "Re", "Re", "Re", "Re", "Re", "Re", "Re", "Re", "Re", "Re", "Re", "Re", "Re", "Re", "Re", "Re", "Re", "Re", "Re", "Re", "Re", "Re", "Re", "Re", "Re", "Re", "Re", "Re", "Re", "Re", "Re", "Re", "Re", "Re", "Re", "Re", "Re", "Re", "Re"], "positions_angstrom": [[6.373, 7.918, 5.732], [2.125, 7.918, 5.732], [-6.37, 7.918, 5.732], [-2.122, 7.918, 5.732], [-2.123, 12.043, 5.71], [2.125, 4.14, 5.71], [2.125, 12.043, 5.71], [-2.123, 4.14, 5.71], [-4.248, 9.873, 5.732], [0.0, 1.969, 5.732], [0.0, 9.873, 5.732], [4.248, 9.873, 5.732], [4.249, 5.746, 5.711], [0.001, 5.746, 5.711], [0.001, 13.65, 5.711], [-4.247, 5.746, 5.711], [-2.124, 10.008, 5.5], [2.124, 2.104, 5.5], [2.124, 10.008, 5.5], [-2.124, 2.104, 5.5], [-4.247, 7.781, 5.5], [0.001, 15.684, 5.5], [0.001, 7.781, 5.5], [4.248, 7.781, 5.5], [-4.248, 11.745, 7.729], [0.0, 3.841, 7.729], [0.0, 11.745, 7.729], [4.248, 11.745, 7.729], [-4.248, 8.014, 7.729], [0.0, 0.11, 7.729], [0.0, 8.014, 7.729], [4.248, 8.014, 7.729], [6.372, 6.038, 7.729], [2.124, 6.038, 7.729], [-6.372, 6.038, 7.729], [-2.124, 6.038, 7.729], [-2.124, 9.769, 7.729], [-6.372, 9.769, 7.729], [2.124, 9.769, 7.729], [6.372, 9.769, 7.729], [4.248, 5.928, 7.729], [-0.0, 5.928, 7.729], [0.0, 13.831, 7.729], [-4.248, 5.928, 7.729], [-2.124, 11.855, 7.729], [2.124, 3.952, 7.729], [2.124, 11.855, 7.729], [-2.124, 3.952, 7.729], [6.387, 7.733, 9.888], [2.13, 7.754, 9.908], [-6.4, 7.706, 9.84], [-2.131, 7.753, 9.905], [-2.138, 11.95, 9.874], [2.096, 4.011, 9.934], [2.16, 11.934, 9.911], [-2.117, 4.096, 9.901], [-4.252, 10.038, 9.914], [-0.022, 2.145, 9.893], [0.008, 10.049, 9.871], [4.277, 10.076, 9.848], [4.265, 5.853, 9.926], [-0.005, 5.839, 9.889], [-0.009, 13.689, 9.896], [-4.256, 5.866, 9.927], [-2.128, 9.833, 9.909], [2.11, 1.902, 9.828], [2.139, 9.83, 9.876], [-2.124, 1.95, 9.883], [-4.276, 7.963, 9.885], [-0.01, 0.03, 9.874], [-0.004, 7.959, 9.9], [4.258, 7.972, 9.831], [4.246, 3.807, 11.928], [-0.04, 3.858, 12.001], [-0.045, 11.72, 12.183], [-4.146, 4.053, 11.999], [-4.474, 8.039, 12.123], [-0.047, 0.18, 12.049], [0.172, 8.092, 12.142], [4.362, 7.884, 11.958], [-2.095, 13.923, 11.969], [2.116, 6.093, 11.97], [1.986, 13.73, 12.075], [-2.09, 6.081, 12.078], [-2.292, 9.722, 12.174], [-6.494, 9.923, 11.936], [2.336, 9.752, 12.094], [6.434, 9.681, 12.071], [4.238, 5.859, 12.093], [-0.006, 5.976, 11.892], [-0.048, 13.86, 11.91], [-4.322, 6.057, 11.958], [-2.133, 11.805, 11.868], [2.117, 4.05, 12.101], [2.166, 11.741, 11.922], [-2.109, 3.903, 11.938], [8.091, 12.82, 14.522], [5.983, 10.815, 14.456], [3.892, 8.884, 14.35], [10.222, 14.876, 14.437], [7.622, 15.473, 14.438], [5.506, 13.464, 14.556], [3.368, 11.483, 14.468], [1.255, 9.594, 14.384], [5.189, 16.271, 14.362], [3.056, 14.313, 14.456], [0.922, 12.383, 14.576], [7.317, 18.283, 14.432], [4.714, 18.923, 14.465], [2.602, 16.982, 14.386], [0.493, 15.073, 14.501], [-1.671, 13.051, 14.532], [2.11, 19.789, 14.201], [0.012, 17.817, 14.138], [-2.096, 15.82, 14.121], [4.253, 21.783, 14.192], [8.73, 14.254, 16.627], [6.59, 12.243, 16.634], [4.472, 10.28, 16.606], [2.371, 8.336, 16.616], [8.272, 16.986, 16.626], [6.138, 15.004, 16.667], [3.999, 13.008, 16.667], [1.89, 11.053, 16.655], [5.722, 17.788, 16.631], [3.61, 15.843, 16.598], [1.496, 13.887, 16.661], [-0.668, 11.858, 16.674], [5.237, 20.55, 16.55], [3.138, 18.582, 16.532], [1.04, 16.64, 16.549], [-1.108, 14.638, 16.566], [2.742, 21.33, 16.433], [0.64, 19.354, 16.504], [-1.483, 17.371, 16.475], [-3.622, 15.406, 16.426], [8.114, 12.691, 18.823], [5.99, 10.715, 18.823], [3.867, 8.739, 18.823], [10.238, 14.666, 18.823], [7.69, 15.457, 18.823], [5.566, 13.481, 18.823], [3.442, 11.505, 18.823], [1.318, 9.529, 18.823], [5.141, 16.247, 18.823], [3.017, 14.271, 18.823], [0.893, 12.296, 18.823], [7.265, 18.223, 18.823], [4.716, 19.013, 18.823], [2.592, 17.038, 18.823], [0.468, 15.062, 18.823], [-1.656, 13.086, 18.823], [2.168, 19.804, 18.823], [0.044, 17.828, 18.823], [-2.08, 15.852, 18.823], [4.291, 21.78, 18.823], [8.681, 14.271, 21.048], [6.557, 12.295, 21.048], [4.433, 10.32, 21.048], [2.309, 8.344, 21.048], [8.256, 17.038, 21.048], [6.132, 15.062, 21.048], [4.008, 13.086, 21.048], [1.884, 11.11, 21.048], [5.707, 17.828, 21.048], [3.583, 15.852, 21.048], [1.46, 13.876, 21.048], [-0.664, 11.9, 21.048], [5.282, 20.594, 21.048], [3.159, 18.618, 21.048], [1.035, 16.642, 21.048], [-1.089, 14.666, 21.048], [2.734, 21.384, 21.048], [0.61, 19.408, 21.048], [-1.514, 17.433, 21.048], [-3.638, 15.457, 21.048]]}, "structure_relaxed_by_DFT": {"cell_angstrom": [[8.495, 7.903, 0.0], [-8.495, 7.903, 0.0], [0.0, 0.0, 26.548]], "elements": ["Mo", "Mo", "Mo", "Mo", "Mo", "Mo", "Mo", "Mo", "Mo", "Mo", "Mo", "Mo", "Mo", "Mo", "Mo", "Mo", "N", "N", "N", "N", "N", "N", "N", "N", "Mo", "Mo", "Mo", "Mo", "Mo", "Mo", "Mo", "Mo", "Mo", "Mo", "Mo", "Mo", "Mo", "Mo", "Mo", "Mo", "N", "N", "N", "N", "N", "N", "N", "N", "Mo", "Mo", "Mo", "Mo", "Mo", "Mo", "Mo", "Mo", "Mo", "Mo", "Mo", "Mo", "Mo", "Mo", "Mo", "Mo", "N", "N", "N", "N", "N", "N", "N", "N", "Mo", "Mo", "Mo", "Mo", "Mo", "Mo", "Mo", "Mo", "Mo", "Mo", "Mo", "Mo", "Mo", "Mo", "Mo", "Mo", "N", "N", "N", "N", "N", "N", "N", "N", "Re", "Re", "Re", "Re", "Re", "Re", "Re", "Re", "Re", "Re", "Re", "Re", "Re", "Re", "Re", "Re", "Re", "Re", "Re", "Re", "Re", "Re", "Re", "Re", "Re", "Re", "Re", "Re", "Re", "Re", "Re", "Re", "Re", "Re", "Re", "Re", "Re", "Re", "Re", "Re", "Re", "Re", "Re", "Re", "Re", "Re", "Re", "Re", "Re", "Re", "Re", "Re", "Re", "Re", "Re", "Re", "Re", "Re", "Re", "Re", "Re", "Re", "Re", "Re", "Re", "Re", "Re", "Re", "Re", "Re", "Re", "Re", "Re", "Re", "Re", "Re", "Re", "Re", "Re", "Re"], "positions_angstrom": [[6.373, 7.918, 5.732], [2.125, 7.918, 5.732], [-6.37, 7.918, 5.732], [-2.122, 7.918, 5.732], [-2.123, 12.043, 5.71], [2.125, 4.14, 5.71], [2.125, 12.043, 5.71], [-2.123, 4.14, 5.71], [-4.248, 9.873, 5.732], [0.0, 1.969, 5.732], [0.0, 9.873, 5.732], [4.248, 9.873, 5.732], [4.249, 5.746, 5.711], [0.001, 5.746, 5.711], [0.001, 13.65, 5.711], [-4.247, 5.746, 5.711], [-2.124, 10.008, 5.5], [2.124, 2.104, 5.5], [2.124, 10.008, 5.5], [-2.124, 2.104, 5.5], [-4.247, 7.781, 5.5], [0.001, 15.684, 5.5], [0.001, 7.781, 5.5], [4.248, 7.781, 5.5], [-4.248, 11.745, 7.729], [0.0, 3.841, 7.729], [0.0, 11.745, 7.729], [4.248, 11.745, 7.729], [-4.248, 8.014, 7.729], [0.0, 0.11, 7.729], [0.0, 8.014, 7.729], [4.248, 8.014, 7.729], [6.372, 6.038, 7.729], [2.124, 6.038, 7.729], [-6.372, 6.038, 7.729], [-2.124, 6.038, 7.729], [-2.124, 9.769, 7.729], [-6.372, 9.769, 7.729], [2.124, 9.769, 7.729], [6.372, 9.769, 7.729], [4.248, 5.928, 7.729], [0.0, 5.928, 7.729], [0.0, 13.831, 7.729], [-4.248, 5.928, 7.729], [-2.124, 11.855, 7.729], [2.124, 3.952, 7.729], [2.124, 11.855, 7.729], [-2.124, 3.952, 7.729], [6.387, 7.76, 9.88], [2.141, 7.782, 9.899], [-6.391, 7.74, 9.89], [-2.119, 7.766, 9.914], [-2.148, 11.941, 9.888], [2.115, 4.062, 9.9], [2.19, 11.968, 9.91], [-2.105, 4.077, 9.903], [-4.254, 10.022, 9.914], [-0.009, 2.133, 9.892], [-0.0, 10.026, 9.934], [4.274, 10.058, 9.88], [4.257, 5.834, 9.9], [0.044, 5.851, 9.874], [-0.016, 13.719, 9.91], [-4.297, 5.834, 9.913], [-2.126, 9.848, 9.909], [2.111, 1.958, 9.855], [2.141, 9.874, 9.879], [-2.117, 1.961, 9.862], [-4.26, 7.928, 9.887], [-0.0, 0.03, 9.872], [0.003, 7.946, 9.889], [4.266, 7.936, 9.85], [4.247, 3.821, 11.958], [-0.0, 3.85, 12.004], [-0.079, 11.66, 12.246], [-4.143, 4.003, 12.128], [-4.445, 7.989, 12.094], [-0.079, 0.13, 12.029], [0.163, 8.008, 12.114], [4.384, 7.95, 11.983], [-2.114, 13.968, 12.003], [2.137, 6.092, 11.954], [1.998, 13.846, 12.089], [-2.059, 6.125, 12.251], [-2.27, 9.764, 12.136], [-6.48, 9.863, 11.999], [2.314, 9.832, 12.065], [6.456, 9.796, 12.012], [4.239, 5.893, 12.056], [0.012, 5.949, 11.857], [-0.056, 13.786, 11.936], [-4.219, 6.002, 11.88], [-2.146, 11.85, 11.882], [2.125, 4.023, 12.065], [2.072, 11.831, 11.88], [-2.075, 4.035, 11.897], [8.056, 12.728, 14.551], [5.951, 10.706, 14.496], [3.808, 8.796, 14.404], [10.158, 14.76, 14.503], [7.6, 15.424, 14.409], [5.464, 13.376, 14.59], [3.341, 11.393, 14.461], [1.213, 9.513, 14.32], [5.161, 16.181, 14.36], [2.995, 14.23, 14.471], [0.907, 12.318, 14.599], [7.285, 18.238, 14.472], [4.652, 18.814, 14.465], [2.557, 16.901, 14.386], [0.423, 15.072, 14.541], [-1.748, 13.04, 14.568], [2.096, 19.775, 14.171], [-0.01, 17.822, 14.099], [-2.114, 15.832, 14.061], [4.226, 21.742, 14.154], [8.681, 14.129, 16.618], [6.563, 12.11, 16.636], [4.448, 10.144, 16.604], [2.318, 8.215, 16.588], [8.241, 16.876, 16.595], [6.122, 14.893, 16.646], [3.967, 12.873, 16.652], [1.846, 10.93, 16.61], [5.692, 17.686, 16.607], [3.588, 15.734, 16.564], [1.469, 13.782, 16.632], [-0.696, 11.763, 16.643], [5.203, 20.43, 16.515], [3.114, 18.482, 16.494], [1.021, 16.548, 16.535], [-1.142, 14.546, 16.548], [2.72, 21.234, 16.454], [0.618, 19.258, 16.476], [-1.498, 17.258, 16.442], [-3.65, 15.294, 16.401], [8.079, 12.633, 18.8], [5.955, 10.658, 18.8], [3.831, 8.682, 18.8], [10.203, 14.609, 18.8], [7.654, 15.4, 18.8], [5.53, 13.424, 18.8], [3.406, 11.448, 18.8], [1.282, 9.472, 18.8], [5.105, 16.19, 18.8], [2.982, 14.214, 18.8], [0.858, 12.238, 18.8], [7.229, 18.166, 18.8], [4.681, 18.956, 18.8], [2.557, 16.98, 18.8], [0.433, 15.004, 18.8], [-1.691, 13.029, 18.8], [2.132, 19.746, 18.8], [0.008, 17.771, 18.8], [-2.116, 15.795, 18.8], [4.256, 21.722, 18.8], [8.645, 14.214, 21.025], [6.521, 12.238, 21.025], [4.397, 10.262, 21.025], [2.274, 8.286, 21.025], [8.22, 16.98, 21.025], [6.096, 15.004, 21.025], [3.973, 13.029, 21.025], [1.849, 11.053, 21.025], [5.672, 17.771, 21.025], [3.548, 15.795, 21.025], [1.424, 13.819, 21.025], [-0.7, 11.843, 21.025], [5.247, 20.537, 21.025], [3.123, 18.561, 21.025], [0.999, 16.585, 21.025], [-1.125, 14.609, 21.025], [2.698, 21.327, 21.025], [0.574, 19.351, 21.025], [-1.549, 17.375, 21.025], [-3.673, 15.4, 21.025]]}, "run_times": ["search of a film's placings with PET-MAD (176 atoms): 127 s on 16 vCPUs (AMD EPYC).", "r²SCAN+rVV10 relaxation of a slab, 5 runs (80 to 176 atoms): 69 to 1,381 s each on 16 vCPUs (AMD EPYC, Intel Xeon)."]}